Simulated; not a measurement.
{"material": "amorphous Ti₀.₇Nb₀.₃O₁.₅₆N₀.₃₉ on GaN", "family": "amorphous insulators on GaN and silicon carbide", "design": {"channel": "GaN", "host": "Ti", "guest": "Nb", "share": 0.3, "nitrogen": 0.2}, "what": "one periodic stack of amorphous Ti₀.₇Nb₀.₃O₁.₅₆N₀.₃₉ and GaN(0001), with two interfaces", "formula": "Ga120Nb11Ti26H18N135O66", "method": "Quenched from the melt with the learned potential PET-MAD, and partly relaxed in r²SCAN with the channel's inner planes held. The barriers use this stack's line-up, HSE06 edges for the channel, and dielectric-dependent PBE0 edges for the vibrating glass. The channel is two mirrored halves, whose backs are capped with hydrogen and face each other across a gap.", "check_against_measurements": {"summary": "Barriers for holes were compared with 18 photoemission values from three groups, mostly of simple oxides on GaN. A change of insulator within one group's values was 0.63 eV off, against 1.03 eV for predicting no change, but among the metal oxides alone it was hardly better than predicting no change. Barriers for electrons failed the same check (1.6 eV off, no better than no change), and oxynitrides, the interface's own dipole and the other properties are unchecked.", "properties": {"barrier for holes": {"bar": "missed, with an error in a change of 0.63 eV, where 0.5 was allowed and predicting no change gives 1.03", "least_change_taken_as_resolved": "0.65 eV"}}, "failed": {"barrier for electrons": "an error in a change of 1.63 eV, against a bar of 0.50 and 1.60 for predicting no change"}}, "known_limit": "Against 12 measured cases on GaN and SiC, ten of this method's conduction edges were within about 0.8 eV, as often high as low. MgO's was about 3 eV too low, and that of an oxide of Al and Ti 1.5 eV too high. So a change in the barrier for electrons between insulators was no better than predicting none.", "caveats": ["By our own rule, a cell is partly crystallised if its cations' strongest Bragg peak is over half a perfect crystal's. Glassy ones have 0.15 to 0.4 of it, and some lie between.", "The hybrid's gaps of these glasses can miss those of real films by about 2 eV either way. Silica's is 9.9 eV against a measured 8.9 (Afanas'ev and Stesmans, 2000), and MgO's barriers on GaN are 2.3 eV for holes and 0.1 for electrons, against a measured 1.2 and 2.8 (Supardan and colleagues, 2019)."], "against_photoemission": "This very pair wasn't compared. In the check's TiO₂ on GaN, the insulator's conduction edge over the channel's valence edge is 0.53 eV above one group's measured value, and the barrier for holes is 0.34 eV above one group's measured value. Nitrogen moves the valence edge, and this design may miss by another amount.", "quench_ps": 13.8, "partly_crystallised": false, "strongest_bragg_peak_of_the_cations": 0.279, "barriers_ev": {"electrons": 0.001, "holes": 0.448}, "r2scan_gap_at_one_k_point_ev": 1.642, "largest_force_left_ev_angstrom": 0.841, "structure_from_learned_potential": {"lattice_angstrom": [[9.567, 5.524, 0.0], [-9.567, 5.524, 0.0], [0.0, 0.0, 46.657]], "sites_fractional": [["Ga", 0.9979, 0.4984, 0.6008], ["Ga", 0.1648, 0.8339, 0.6017], ["Ga", 0.9976, 0.9992, 0.603], ["Ga", 0.1667, 0.3392, 0.6015], ["Ga", 0.3378, 0.6695, 0.6008], ["Ga", 0.3358, 0.1636, 0.6006], ["Ga", 0.4916, 0.4949, 0.6029], ["Ga", 0.6686, 0.8307, 0.6049], ["Ga", 0.5049, 0.9982, 0.5999], ["Ga", 0.6634, 0.3315, 0.6019], ["Ga", 0.8323, 0.6656, 0.6004], ["Ga", 0.8337, 0.1667, 0.5998], ["N", 0.1678, 0.6679, 0.5884], ["N", 0.3343, 0.996, 0.5874], ["N", 0.1678, 0.1683, 0.5896], ["N", 0.333, 0.5014, 0.5864], ["N", 0.5066, 0.8339, 0.5874], ["N", 0.4976, 0.3316, 0.5875], ["N", 0.662, 0.6626, 0.5891], ["N", 0.8319, 0.9968, 0.588], ["N", 0.6678, 0.1689, 0.5874], ["N", 0.8288, 0.497, 0.5875], ["N", 0.9994, 0.8347, 0.5874], ["N", 0.9987, 0.3336, 0.587], ["Ga", 0.1672, 0.667, 0.5461], ["Ga", 0.3333, 0.999, 0.5455], ["Ga", 0.1665, 0.1669, 0.5465], ["Ga", 0.3337, 0.5002, 0.5455], ["Ga", 0.5016, 0.8331, 0.5459], ["Ga", 0.5, 0.3337, 0.5458], ["Ga", 0.6653, 0.6664, 0.5467], ["Ga", 0.8326, 0.9984, 0.5462], ["Ga", 0.667, 0.1675, 0.5455], ["Ga", 0.8323, 0.4993, 0.5457], ["Ga", 0.0, 0.8338, 0.5458], ["Ga", 0.0001, 0.3336, 0.5455], ["N", 0.0, 0.5, 0.532], ["N", 0.1667, 0.8333, 0.532], ["N", 0.0, 0.0, 0.532], ["N", 0.1667, 0.3333, 0.532], ["N", 0.3333, 0.6667, 0.532], ["N", 0.3333, 0.1667, 0.532], ["N", 0.5, 0.5, 0.532], ["N", 0.6667, 0.8333, 0.532], ["N", 0.5, 0.0, 0.532], ["N", 0.6667, 0.3333, 0.532], ["N", 0.8333, 0.6667, 0.532], ["N", 0.8333, 0.1667, 0.532], ["Ga", 0.0, 0.5, 0.49], ["Ga", 0.1667, 0.8333, 0.49], ["Ga", 0.0, 0.0, 0.49], ["Ga", 0.1667, 0.3333, 0.49], ["Ga", 0.3333, 0.6667, 0.49], ["Ga", 0.3333, 0.1667, 0.49], ["Ga", 0.5, 0.5, 0.49], ["Ga", 0.6667, 0.8333, 0.49], ["Ga", 0.5, 0.0, 0.49], ["Ga", 0.6667, 0.3333, 0.49], ["Ga", 0.8333, 0.6667, 0.49], ["Ga", 0.8333, 0.1667, 0.49], ["N", 0.1667, 0.6667, 0.4763], ["N", 0.3333, 1.0, 0.4763], ["N", 0.1667, 0.1667, 0.4763], ["N", 0.3333, 0.5, 0.4763], ["N", 0.5, 0.8333, 0.4763], ["N", 0.5, 0.3333, 0.4763], ["N", 0.6667, 0.6667, 0.4763], ["N", 0.8333, 1.0, 0.4763], ["N", 0.6667, 0.1667, 0.4763], ["N", 0.8333, 0.5, 0.4763], ["N", 0.0, 0.8333, 0.4763], ["N", 1.0, 0.3333, 0.4763], ["Ga", 0.1667, 0.6667, 0.4344], ["Ga", 0.3333, 1.0, 0.4344], ["Ga", 0.1667, 0.1667, 0.4344], ["Ga", 0.3333, 0.5, 0.4344], ["Ga", 0.5, 0.8333, 0.4344], ["Ga", 0.5, 0.3333, 0.4344], ["Ga", 0.6667, 0.6667, 0.4344], ["Ga", 0.8333, 1.0, 0.4344], ["Ga", 0.6667, 0.1667, 0.4344], ["Ga", 0.8333, 0.5, 0.4344], ["Ga", 0.0, 0.8333, 0.4344], ["Ga", 1.0, 0.3333, 0.4344], ["N", 0.0, 0.5, 0.4206], ["N", 0.1667, 0.8333, 0.4206], ["N", 0.0, 0.0, 0.4206], ["N", 0.1667, 0.3333, 0.4206], ["N", 0.3333, 0.6667, 0.4206], ["N", 0.3333, 0.1667, 0.4206], ["N", 0.5, 0.5, 0.4206], ["N", 0.6667, 0.8333, 0.4206], ["N", 0.5, 0.0, 0.4206], ["N", 0.6667, 0.3333, 0.4206], ["N", 0.8333, 0.6667, 0.4206], ["N", 0.8333, 0.1667, 0.4206], ["Ga", 0.0, 0.5, 0.3787], ["Ga", 0.1667, 0.8333, 0.3787], ["Ga", 0.0, 0.0, 0.3787], ["Ga", 0.1667, 0.3333, 0.3787], ["Ga", 0.3333, 0.6667, 0.3787], ["Ga", 0.3333, 0.1667, 0.3787], ["Ga", 0.5, 0.5, 0.3787], ["Ga", 0.6667, 0.8333, 0.3787], ["Ga", 0.5, 0.0, 0.3787], ["Ga", 0.6667, 0.3333, 0.3787], ["Ga", 0.8333, 0.6667, 0.3787], ["Ga", 0.8333, 0.1667, 0.3787], ["N", 0.1667, 0.6667, 0.365], ["N", 0.3333, 1.0, 0.365], ["N", 0.1667, 0.1667, 0.365], ["N", 0.3333, 0.5, 0.365], ["N", 0.5, 0.8333, 0.365], ["N", 0.5, 0.3333, 0.365], ["N", 0.6667, 0.6667, 0.365], ["N", 0.8333, 1.0, 0.365], ["N", 0.6667, 0.1667, 0.365], ["N", 0.8333, 0.5, 0.365], ["N", 0.0, 0.8333, 0.365], ["N", 1.0, 0.3333, 0.365], ["H", 0.3333, 1.0, 0.3431], ["H", 0.1667, 0.1667, 0.3431], ["H", 0.3333, 0.5, 0.3431], ["H", 0.5, 0.8333, 0.3431], ["H", 0.6667, 0.6667, 0.3431], ["H", 0.6667, 0.1667, 0.3431], ["H", 0.8333, 0.5, 0.3431], ["H", 0.0, 0.8333, 0.3431], ["H", 1.0, 0.3333, 0.3431], ["Ga", 0.9996, 0.5062, 0.0017], ["Ga", 0.166, 0.8358, 0.0002], ["Ga", 0.0033, 0.0036, 0.0036], ["Ga", 0.1581, 0.3349, 0.9977], ["Ga", 0.3356, 0.6698, 0.9985], ["Ga", 0.3375, 0.1686, 0.0006], ["Ga", 0.4889, 0.495, 0.9998], ["Ga", 0.6675, 0.8341, 1.0], ["Ga", 0.5008, 0.0025, 0.0009], ["Ga", 0.6713, 0.3426, 0.0007], ["Ga", 0.8324, 0.6713, 0.9983], ["Ga", 0.829, 0.1693, 0.0021], ["N", 0.1703, 0.6717, 0.0134], ["N", 0.3336, 0.0003, 0.0143], ["N", 0.1712, 0.174, 0.013], ["N", 0.325, 0.499, 0.0135], ["N", 0.5038, 0.8379, 0.0141], ["N", 0.5003, 0.336, 0.0142], ["N", 0.6602, 0.6634, 0.0124], ["N", 0.8333, 0.0024, 0.0142], ["N", 0.6641, 0.171, 0.0146], ["N", 0.8334, 0.5077, 0.0151], ["N", 0.9986, 0.8334, 0.0146], ["N", 0.997, 0.3366, 0.0141], ["Ga", 0.1681, 0.6678, 0.0553], ["Ga", 0.3335, 0.9998, 0.0558], ["Ga", 0.1685, 0.1691, 0.0554], ["Ga", 0.332, 0.5, 0.0551], ["Ga", 0.5004, 0.8337, 0.0556], ["Ga", 0.5004, 0.3339, 0.0557], ["Ga", 0.6659, 0.6658, 0.0549], ["Ga", 0.8325, 0.9998, 0.0561], ["Ga", 0.6659, 0.1672, 0.0561], ["Ga", 0.8331, 0.5011, 0.056], ["Ga", 0.9996, 0.8319, 0.056], ["Ga", 0.0006, 0.3342, 0.0558], ["N", 0.0, 0.5, 0.0694], ["N", 0.1667, 0.8333, 0.0694], ["N", 0.0, 0.0, 0.0694], ["N", 0.1667, 0.3333, 0.0694], ["N", 0.3333, 0.6667, 0.0694], ["N", 0.3333, 0.1667, 0.0694], ["N", 0.5, 0.5, 0.0694], ["N", 0.6667, 0.8333, 0.0694], ["N", 0.5, 0.0, 0.0694], ["N", 0.6667, 0.3333, 0.0694], ["N", 0.8333, 0.6667, 0.0694], ["N", 0.8333, 0.1667, 0.0694], ["Ga", 0.0, 0.5, 0.1113], ["Ga", 0.1667, 0.8333, 0.1113], ["Ga", 0.0, 0.0, 0.1113], ["Ga", 0.1667, 0.3333, 0.1113], ["Ga", 0.3333, 0.6667, 0.1113], ["Ga", 0.3333, 0.1667, 0.1113], ["Ga", 0.5, 0.5, 0.1113], ["Ga", 0.6667, 0.8333, 0.1113], ["Ga", 0.5, 0.0, 0.1113], ["Ga", 0.6667, 0.3333, 0.1113], ["Ga", 0.8333, 0.6667, 0.1113], ["Ga", 0.8333, 0.1667, 0.1113], ["N", 0.1667, 0.6667, 0.1251], ["N", 0.3333, 1.0, 0.1251], ["N", 0.1667, 0.1667, 0.1251], ["N", 0.3333, 0.5, 0.1251], ["N", 0.5, 0.8333, 0.1251], ["N", 0.5, 0.3333, 0.1251], ["N", 0.6667, 0.6667, 0.1251], ["N", 0.8333, 1.0, 0.1251], ["N", 0.6667, 0.1667, 0.1251], ["N", 0.8333, 0.5, 0.1251], ["N", 0.0, 0.8333, 0.1251], ["N", 1.0, 0.3333, 0.1251], ["Ga", 0.1667, 0.6667, 0.167], ["Ga", 0.3333, 1.0, 0.167], ["Ga", 0.1667, 0.1667, 0.167], ["Ga", 0.3333, 0.5, 0.167], ["Ga", 0.5, 0.8333, 0.167], ["Ga", 0.5, 0.3333, 0.167], ["Ga", 0.6667, 0.6667, 0.167], ["Ga", 0.8333, 1.0, 0.167], ["Ga", 0.6667, 0.1667, 0.167], ["Ga", 0.8333, 0.5, 0.167], ["Ga", 0.0, 0.8333, 0.167], ["Ga", 1.0, 0.3333, 0.167], ["N", 0.0, 0.5, 0.1807], ["N", 0.1667, 0.8333, 0.1807], ["N", 0.0, 0.0, 0.1807], ["N", 0.1667, 0.3333, 0.1807], ["N", 0.3333, 0.6667, 0.1807], ["N", 0.3333, 0.1667, 0.1807], ["N", 0.5, 0.5, 0.1807], ["N", 0.6667, 0.8333, 0.1807], ["N", 0.5, 0.0, 0.1807], ["N", 0.6667, 0.3333, 0.1807], ["N", 0.8333, 0.6667, 0.1807], ["N", 0.8333, 0.1667, 0.1807], ["Ga", 0.0, 0.5, 0.2227], ["Ga", 0.1667, 0.8333, 0.2227], ["Ga", 0.0, 0.0, 0.2227], ["Ga", 0.1667, 0.3333, 0.2227], ["Ga", 0.3333, 0.6667, 0.2227], ["Ga", 0.3333, 0.1667, 0.2227], ["Ga", 0.5, 0.5, 0.2227], ["Ga", 0.6667, 0.8333, 0.2227], ["Ga", 0.5, 0.0, 0.2227], ["Ga", 0.6667, 0.3333, 0.2227], ["Ga", 0.8333, 0.6667, 0.2227], ["Ga", 0.8333, 0.1667, 0.2227], ["N", 0.1667, 0.6667, 0.2364], ["N", 0.3333, 1.0, 0.2364], ["N", 0.1667, 0.1667, 0.2364], ["N", 0.3333, 0.5, 0.2364], ["N", 0.5, 0.8333, 0.2364], ["N", 0.5, 0.3333, 0.2364], ["N", 0.6667, 0.6667, 0.2364], ["N", 0.8333, 1.0, 0.2364], ["N", 0.6667, 0.1667, 0.2364], ["N", 0.8333, 0.5, 0.2364], ["N", 0.0, 0.8333, 0.2364], ["N", 1.0, 0.3333, 0.2364], ["H", 0.3333, 1.0, 0.2582], ["H", 0.1667, 0.1667, 0.2582], ["H", 0.3333, 0.5, 0.2582], ["H", 0.5, 0.8333, 0.2582], ["H", 0.6667, 0.6667, 0.2582], ["H", 0.6667, 0.1667, 0.2582], ["H", 0.8333, 0.5, 0.2582], ["H", 0.0, 0.8333, 0.2582], ["H", 1.0, 0.3333, 0.2582], ["O", 0.8456, 0.1612, 0.6393], ["Ti", 0.157, 0.0275, 0.6615], ["O", 0.4574, 0.9382, 0.8466], ["O", 0.5345, 0.0032, 0.6396], ["O", 0.703, 0.5135, 0.9059], ["N", 0.8326, 0.6882, 0.957], ["O", 0.7842, 0.5636, 0.8071], ["Ti", 0.5372, 0.1914, 0.9455], ["N", 0.4044, 0.9696, 0.7788], ["Ti", 0.2973, 0.7702, 0.7047], ["N", 0.1045, 0.6996, 0.7932], ["N", 0.3845, 0.699, 0.96], ["Ti", 0.906, 0.9067, 0.844], ["O", 0.4894, 0.2387, 0.6886], ["N", 0.214, 0.6954, 0.8764], ["N", 0.6902, 0.9993, 0.6912], ["O", 0.1016, 0.4559, 0.8436], ["Ti", 0.5196, 0.8469, 0.9447], ["O", 0.23, 0.2099, 0.6757], ["Ti", 0.511, 0.8571, 0.7707], ["Ti", 0.1091, 0.0801, 0.7644], ["O", 0.9031, 0.3717, 0.9173], ["O", 0.6281, 0.4386, 0.8547], ["Nb", 0.9424, 0.2327, 0.9324], ["O", 0.206, 0.2269, 0.7411], ["Ti", 0.8105, 0.1971, 0.791], ["O", 0.941, 0.8752, 0.807], ["O", 0.1381, 0.8376, 0.642], ["O", 0.6399, 0.5567, 0.6855], ["O", 0.2099, 0.4839, 0.9068], ["N", 0.8332, 0.8645, 0.6992], ["Nb", 0.2854, 0.3806, 0.9335], ["O", 0.8221, 0.1428, 0.7553], ["O", 0.7344, 0.8852, 0.8455], ["O", 0.8744, 0.0426, 0.9209], ["O", 0.8826, 0.7022, 0.753], ["O", 0.2504, 0.4464, 0.6966], ["O", 0.4359, 0.7278, 0.6926], ["O", 0.9185, 0.6869, 0.6912], ["O", 0.1401, 0.9366, 0.7642], ["Ti", 0.1636, 0.2651, 0.7041], ["Ti", 0.0238, 0.6658, 0.6601], ["Nb", 0.1852, 0.9973, 0.9334], ["O", 0.1708, 0.8733, 0.9614], ["O", 0.482, 0.816, 0.905], ["O", 0.6419, 0.8708, 0.7464], ["Ti", 0.5624, 0.8417, 0.8317], ["N", 0.9407, 0.3962, 0.7892], ["Nb", 0.9659, 0.8329, 0.7187], ["O", 0.2294, 0.4684, 0.7876], ["O", 0.9628, 0.609, 0.9041], ["O", 0.8918, 0.4702, 0.8594], ["O", 0.1247, 0.9672, 0.6989], ["O", 0.525, 0.0162, 0.9598], ["Ti", 0.7894, 0.0036, 0.7266], ["Ti", 0.052, 0.26, 0.8484], ["O", 0.4347, 0.4731, 0.9021], ["O", 0.9924, 0.2752, 0.8831], ["Ti", 0.3002, 0.3631, 0.7999], ["Ti", 0.873, 0.8924, 0.9409], ["O", 0.5342, 0.2416, 0.9093], ["Nb", 0.5027, 0.0666, 0.8105], ["O", 0.3643, 0.1475, 0.9614], ["O", 0.1592, 0.655, 0.6816], ["O", 0.225, 0.197, 0.9237], ["N", 0.997, 0.0033, 0.6445], ["O", 0.844, 0.6729, 0.6401], ["O", 0.3954, 0.9438, 0.6863], ["Nb", 0.8416, 0.5343, 0.941], ["O", 0.1702, 0.3989, 0.6386], ["Ti", 0.4746, 0.1081, 0.6633], ["O", 0.8847, 0.7523, 0.8612], ["Ti", 0.7633, 0.7204, 0.6696], ["O", 0.8234, 0.1825, 0.9626], ["N", 0.6655, 0.258, 0.8005], ["O", 0.3353, 0.1072, 0.6403], ["O", 0.4887, 0.7365, 0.7993], ["N", 0.6366, 0.0019, 0.8036], ["O", 0.4878, 0.4266, 0.7939], ["Nb", 0.1001, 0.5188, 0.8042], ["O", 0.9684, 0.1553, 0.6984], ["O", 0.1536, 0.7812, 0.7274], ["O", 0.4129, 0.4312, 0.9627], ["O", 0.0106, 0.8972, 0.9158], ["O", 0.1907, 0.1685, 0.799], ["Ti", 0.5188, 0.3771, 0.8893], ["O", 0.4328, 0.1995, 0.8243], ["Ti", 0.0211, 0.4758, 0.8846], ["Ti", 0.3183, 0.5148, 0.659], ["O", 0.6907, 0.8537, 0.9594], ["O", 0.9767, 0.518, 0.6391], ["O", 0.2555, 0.3371, 0.8379], ["O", 0.9222, 0.1826, 0.8206], ["O", 0.3481, 0.7592, 0.7474], ["Ti", 0.2274, 0.824, 0.763], ["N", 0.6778, 0.3579, 0.96], ["O", 0.0135, 0.0031, 0.9639], ["O", 0.2123, 0.9548, 0.8479], ["O", 0.3793, 0.6873, 0.6397], ["N", 0.113, 0.3236, 0.9563], ["Ti", 0.2959, 0.8886, 0.8711], ["O", 0.9798, 0.5355, 0.9639], ["O", 0.6176, 0.3062, 0.6414], ["N", 0.6884, 0.8371, 0.6474], ["O", 0.0572, 0.0831, 0.8546], ["O", 0.3516, 0.2245, 0.8736], ["N", 0.4475, 0.4588, 0.643], ["Nb", 0.9364, 0.716, 0.79], ["Ti", 0.5447, 0.3945, 0.6651], ["Ti", 0.5426, 0.8654, 0.6667], ["O", 0.9411, 0.9809, 0.7464], ["Nb", 0.6106, 0.3848, 0.8145], ["O", 0.2942, 0.966, 0.9066], ["Ti", 0.8291, 0.5784, 0.8759], ["Nb", 0.8533, 0.0423, 0.6655], ["O", 0.4506, 0.6725, 0.8537], ["Ti", 0.2536, 0.1431, 0.8437], ["Nb", 0.3521, 0.6489, 0.8871]]}, "structure_after_r2scan": {"lattice_angstrom": [[9.567, 5.524, 0.0], [-9.567, 5.524, 0.0], [0.0, 0.0, 46.657]], "sites_fractional": [["Ga", 0.9989, 0.4974, 0.6], ["Ga", 0.1652, 0.832, 0.6017], ["Ga", 1.0, 0.9994, 0.6026], ["Ga", 0.1675, 0.3386, 0.6019], ["Ga", 0.3389, 0.6676, 0.6004], ["Ga", 0.3371, 0.1622, 0.6011], ["Ga", 0.4903, 0.4912, 0.6036], ["Ga", 0.67, 0.8282, 0.604], ["Ga", 0.5056, 0.9972, 0.6004], ["Ga", 0.6672, 0.3368, 0.6009], ["Ga", 0.8341, 0.6653, 0.6002], ["Ga", 0.8336, 0.1648, 0.6004], ["N", 0.1692, 0.6671, 0.5883], ["N", 0.3355, 0.9951, 0.5878], ["N", 0.1702, 0.1686, 0.5896], ["N", 0.3334, 0.4996, 0.5865], ["N", 0.5077, 0.8337, 0.5873], ["N", 0.4971, 0.3297, 0.5874], ["N", 0.662, 0.6594, 0.589], ["N", 0.8332, 0.9964, 0.5879], ["N", 0.6681, 0.169, 0.588], ["N", 0.8326, 0.4993, 0.5864], ["N", 0.0012, 0.8348, 0.5872], ["N", 0.9987, 0.3312, 0.5872], ["Ga", 0.1675, 0.6672, 0.546], ["Ga", 0.3335, 0.9991, 0.5457], ["Ga", 0.1672, 0.1673, 0.5466], ["Ga", 0.3338, 0.4999, 0.5456], ["Ga", 0.5018, 0.8334, 0.5458], ["Ga", 0.4995, 0.3336, 0.5458], ["Ga", 0.6651, 0.6656, 0.5467], ["Ga", 0.8329, 0.9985, 0.5461], ["Ga", 0.6671, 0.1675, 0.5458], ["Ga", 0.8328, 0.4999, 0.5452], ["Ga", 0.0002, 0.834, 0.5457], ["Ga", 0.0001, 0.3331, 0.5455], ["N", 0.0, 0.5, 0.532], ["N", 0.1667, 0.8333, 0.532], ["N", 0.0, 0.0, 0.532], ["N", 0.1667, 0.3333, 0.532], ["N", 0.3333, 0.6667, 0.532], ["N", 0.3333, 0.1667, 0.532], ["N", 0.5, 0.5, 0.532], ["N", 0.6667, 0.8333, 0.532], ["N", 0.5, 0.0, 0.532], ["N", 0.6667, 0.3333, 0.532], ["N", 0.8333, 0.6667, 0.532], ["N", 0.8333, 0.1667, 0.532], ["Ga", 0.0, 0.5, 0.49], ["Ga", 0.1667, 0.8333, 0.49], ["Ga", 0.0, 0.0, 0.49], ["Ga", 0.1667, 0.3333, 0.49], ["Ga", 0.3333, 0.6667, 0.49], ["Ga", 0.3333, 0.1667, 0.49], ["Ga", 0.5, 0.5, 0.49], ["Ga", 0.6667, 0.8333, 0.49], ["Ga", 0.5, 0.0, 0.49], ["Ga", 0.6667, 0.3333, 0.49], ["Ga", 0.8333, 0.6667, 0.49], ["Ga", 0.8333, 0.1667, 0.49], ["N", 0.1667, 0.6667, 0.4763], ["N", 0.3333, 1.0, 0.4763], ["N", 0.1667, 0.1667, 0.4763], ["N", 0.3333, 0.5, 0.4763], ["N", 0.5, 0.8333, 0.4763], ["N", 0.5, 0.3333, 0.4763], ["N", 0.6667, 0.6667, 0.4763], ["N", 0.8333, 1.0, 0.4763], ["N", 0.6667, 0.1667, 0.4763], ["N", 0.8333, 0.5, 0.4763], ["N", 0.0, 0.8333, 0.4763], ["N", 1.0, 0.3333, 0.4763], ["Ga", 0.1667, 0.6667, 0.4344], ["Ga", 0.3333, 1.0, 0.4344], ["Ga", 0.1667, 0.1667, 0.4344], ["Ga", 0.3333, 0.5, 0.4344], ["Ga", 0.5, 0.8333, 0.4344], ["Ga", 0.5, 0.3333, 0.4344], ["Ga", 0.6667, 0.6667, 0.4344], ["Ga", 0.8333, 1.0, 0.4344], ["Ga", 0.6667, 0.1667, 0.4344], ["Ga", 0.8333, 0.5, 0.4344], ["Ga", 0.0, 0.8333, 0.4344], ["Ga", 1.0, 0.3333, 0.4344], ["N", 0.0, 0.5, 0.4206], ["N", 0.1667, 0.8333, 0.4206], ["N", 0.0, 0.0, 0.4206], ["N", 0.1667, 0.3333, 0.4206], ["N", 0.3333, 0.6667, 0.4206], ["N", 0.3333, 0.1667, 0.4206], ["N", 0.5, 0.5, 0.4206], ["N", 0.6667, 0.8333, 0.4206], ["N", 0.5, 0.0, 0.4206], ["N", 0.6667, 0.3333, 0.4206], ["N", 0.8333, 0.6667, 0.4206], ["N", 0.8333, 0.1667, 0.4206], ["Ga", 0.0, 0.5, 0.3787], ["Ga", 0.1667, 0.8333, 0.3787], ["Ga", 0.0, 0.0, 0.3787], ["Ga", 0.1667, 0.3333, 0.3787], ["Ga", 0.3333, 0.6667, 0.3787], ["Ga", 0.3333, 0.1667, 0.3787], ["Ga", 0.5, 0.5, 0.3787], ["Ga", 0.6667, 0.8333, 0.3787], ["Ga", 0.5, 0.0, 0.3787], ["Ga", 0.6667, 0.3333, 0.3787], ["Ga", 0.8333, 0.6667, 0.3787], ["Ga", 0.8333, 0.1667, 0.3787], ["N", 0.1667, 0.6667, 0.365], ["N", 0.3333, 1.0, 0.365], ["N", 0.1667, 0.1667, 0.365], ["N", 0.3333, 0.5, 0.365], ["N", 0.5, 0.8333, 0.365], ["N", 0.5, 0.3333, 0.365], ["N", 0.6667, 0.6667, 0.365], ["N", 0.8333, 1.0, 0.365], ["N", 0.6667, 0.1667, 0.365], ["N", 0.8333, 0.5, 0.365], ["N", 0.0, 0.8333, 0.365], ["N", 1.0, 0.3333, 0.365], ["H", 0.3333, 1.0, 0.3431], ["H", 0.1667, 0.1667, 0.3431], ["H", 0.3333, 0.5, 0.3431], ["H", 0.5, 0.8333, 0.3431], ["H", 0.6667, 0.6667, 0.3431], ["H", 0.6667, 0.1667, 0.3431], ["H", 0.8333, 0.5, 0.3431], ["H", 0.0, 0.8333, 0.3431], ["H", 1.0, 0.3333, 0.3431], ["Ga", 0.9983, 0.5042, 0.0007], ["Ga", 0.166, 0.8351, 0.0], ["Ga", 0.0029, 0.0021, 0.003], ["Ga", 0.16, 0.3333, 0.9986], ["Ga", 0.3356, 0.6688, 0.9979], ["Ga", 0.3372, 0.1668, 0.0003], ["Ga", 0.4896, 0.4942, 0.9994], ["Ga", 0.6682, 0.8335, 0.9996], ["Ga", 0.5009, 0.0014, 0.0005], ["Ga", 0.6698, 0.3404, 0.9998], ["Ga", 0.8319, 0.6699, 0.9981], ["Ga", 0.8295, 0.1682, 0.0027], ["N", 0.1691, 0.6697, 0.0128], ["N", 0.3339, 0.9992, 0.0142], ["N", 0.171, 0.1711, 0.0131], ["N", 0.3264, 0.4988, 0.0134], ["N", 0.5041, 0.837, 0.0137], ["N", 0.4999, 0.3345, 0.0139], ["N", 0.6606, 0.6629, 0.0122], ["N", 0.834, 0.0013, 0.0142], ["N", 0.6638, 0.1701, 0.0144], ["N", 0.8325, 0.5057, 0.0144], ["N", 0.9985, 0.8324, 0.0143], ["N", 0.9974, 0.336, 0.0142], ["Ga", 0.1678, 0.6674, 0.055], ["Ga", 0.3335, 0.9997, 0.0557], ["Ga", 0.1683, 0.1684, 0.0555], ["Ga", 0.3322, 0.5001, 0.0551], ["Ga", 0.5005, 0.8337, 0.0554], ["Ga", 0.5004, 0.3338, 0.0555], ["Ga", 0.6658, 0.6656, 0.0548], ["Ga", 0.8327, 0.9996, 0.056], ["Ga", 0.6656, 0.1673, 0.0559], ["Ga", 0.8329, 0.5009, 0.0557], ["Ga", 0.9995, 0.8319, 0.0558], ["Ga", 0.0005, 0.3344, 0.0558], ["N", 0.0, 0.5, 0.0694], ["N", 0.1667, 0.8333, 0.0694], ["N", 0.0, 0.0, 0.0694], ["N", 0.1667, 0.3333, 0.0694], ["N", 0.3333, 0.6667, 0.0694], ["N", 0.3333, 0.1667, 0.0694], ["N", 0.5, 0.5, 0.0694], ["N", 0.6667, 0.8333, 0.0694], ["N", 0.5, 0.0, 0.0694], ["N", 0.6667, 0.3333, 0.0694], ["N", 0.8333, 0.6667, 0.0694], ["N", 0.8333, 0.1667, 0.0694], ["Ga", 0.0, 0.5, 0.1113], ["Ga", 0.1667, 0.8333, 0.1113], ["Ga", 0.0, 0.0, 0.1113], ["Ga", 0.1667, 0.3333, 0.1113], ["Ga", 0.3333, 0.6667, 0.1113], ["Ga", 0.3333, 0.1667, 0.1113], ["Ga", 0.5, 0.5, 0.1113], ["Ga", 0.6667, 0.8333, 0.1113], ["Ga", 0.5, 0.0, 0.1113], ["Ga", 0.6667, 0.3333, 0.1113], ["Ga", 0.8333, 0.6667, 0.1113], ["Ga", 0.8333, 0.1667, 0.1113], ["N", 0.1667, 0.6667, 0.1251], ["N", 0.3333, 1.0, 0.1251], ["N", 0.1667, 0.1667, 0.1251], ["N", 0.3333, 0.5, 0.1251], ["N", 0.5, 0.8333, 0.1251], ["N", 0.5, 0.3333, 0.1251], ["N", 0.6667, 0.6667, 0.1251], ["N", 0.8333, 1.0, 0.1251], ["N", 0.6667, 0.1667, 0.1251], ["N", 0.8333, 0.5, 0.1251], ["N", 0.0, 0.8333, 0.1251], ["N", 1.0, 0.3333, 0.1251], ["Ga", 0.1667, 0.6667, 0.167], ["Ga", 0.3333, 1.0, 0.167], ["Ga", 0.1667, 0.1667, 0.167], ["Ga", 0.3333, 0.5, 0.167], ["Ga", 0.5, 0.8333, 0.167], ["Ga", 0.5, 0.3333, 0.167], ["Ga", 0.6667, 0.6667, 0.167], ["Ga", 0.8333, 1.0, 0.167], ["Ga", 0.6667, 0.1667, 0.167], ["Ga", 0.8333, 0.5, 0.167], ["Ga", 0.0, 0.8333, 0.167], ["Ga", 1.0, 0.3333, 0.167], ["N", 0.0, 0.5, 0.1807], ["N", 0.1667, 0.8333, 0.1807], ["N", 0.0, 0.0, 0.1807], ["N", 0.1667, 0.3333, 0.1807], ["N", 0.3333, 0.6667, 0.1807], ["N", 0.3333, 0.1667, 0.1807], ["N", 0.5, 0.5, 0.1807], ["N", 0.6667, 0.8333, 0.1807], ["N", 0.5, 0.0, 0.1807], ["N", 0.6667, 0.3333, 0.1807], ["N", 0.8333, 0.6667, 0.1807], ["N", 0.8333, 0.1667, 0.1807], ["Ga", 0.0, 0.5, 0.2227], ["Ga", 0.1667, 0.8333, 0.2227], ["Ga", 0.0, 0.0, 0.2227], ["Ga", 0.1667, 0.3333, 0.2227], ["Ga", 0.3333, 0.6667, 0.2227], ["Ga", 0.3333, 0.1667, 0.2227], ["Ga", 0.5, 0.5, 0.2227], ["Ga", 0.6667, 0.8333, 0.2227], ["Ga", 0.5, 0.0, 0.2227], ["Ga", 0.6667, 0.3333, 0.2227], ["Ga", 0.8333, 0.6667, 0.2227], ["Ga", 0.8333, 0.1667, 0.2227], ["N", 0.1667, 0.6667, 0.2364], ["N", 0.3333, 1.0, 0.2364], ["N", 0.1667, 0.1667, 0.2364], ["N", 0.3333, 0.5, 0.2364], ["N", 0.5, 0.8333, 0.2364], ["N", 0.5, 0.3333, 0.2364], ["N", 0.6667, 0.6667, 0.2364], ["N", 0.8333, 1.0, 0.2364], ["N", 0.6667, 0.1667, 0.2364], ["N", 0.8333, 0.5, 0.2364], ["N", 0.0, 0.8333, 0.2364], ["N", 1.0, 0.3333, 0.2364], ["H", 0.3333, 1.0, 0.2582], ["H", 0.1667, 0.1667, 0.2582], ["H", 0.3333, 0.5, 0.2582], ["H", 0.5, 0.8333, 0.2582], ["H", 0.6667, 0.6667, 0.2582], ["H", 0.6667, 0.1667, 0.2582], ["H", 0.8333, 0.5, 0.2582], ["H", 0.0, 0.8333, 0.2582], ["H", 1.0, 0.3333, 0.2582], ["O", 0.8411, 0.1486, 0.6398], ["Ti", 0.1588, 0.0219, 0.6619], ["O", 0.4557, 0.9151, 0.8453], ["O", 0.5308, 0.992, 0.6404], ["O", 0.7018, 0.503, 0.9041], ["N", 0.8316, 0.6845, 0.9566], ["O", 0.7767, 0.535, 0.8054], ["Ti", 0.5316, 0.1856, 0.9444], ["N", 0.4005, 0.9481, 0.7773], ["Ti", 0.2897, 0.7321, 0.7043], ["N", 0.1041, 0.6799, 0.7887], ["N", 0.383, 0.6977, 0.9593], ["Ti", 0.9108, 0.8871, 0.8401], ["O", 0.5082, 0.2191, 0.6883], ["N", 0.2175, 0.6692, 0.8755], ["N", 0.6849, 0.9764, 0.6902], ["O", 0.1041, 0.4421, 0.8284], ["Ti", 0.5189, 0.8443, 0.9441], ["O", 0.2403, 0.1974, 0.6823], ["Ti", 0.5039, 0.831, 0.7709], ["Ti", 0.0744, 0.0256, 0.7698], ["O", 0.9117, 0.3493, 0.9153], ["O", 0.6281, 0.4213, 0.853], ["Nb", 0.9443, 0.2193, 0.9351], ["O", 0.1795, 0.202, 0.7502], ["Ti", 0.8111, 0.1839, 0.7852], ["O", 0.9497, 0.858, 0.8016], ["O", 0.1432, 0.8331, 0.642], ["O", 0.6378, 0.538, 0.6846], ["O", 0.2081, 0.467, 0.9085], ["N", 0.8354, 0.8482, 0.6974], ["Nb", 0.2855, 0.3678, 0.9337], ["O", 0.7956, 0.1077, 0.7507], ["O", 0.739, 0.8629, 0.8413], ["O", 0.8753, 0.0368, 0.9195], ["O", 0.8746, 0.6686, 0.7507], ["O", 0.2397, 0.4247, 0.6988], ["O", 0.4337, 0.6968, 0.6902], ["O", 0.916, 0.6661, 0.6908], ["O", 0.1265, 0.9107, 0.7554], ["Ti", 0.1597, 0.2483, 0.7086], ["Ti", 0.0252, 0.6582, 0.6596], ["Nb", 0.1845, 0.9868, 0.9322], ["O", 0.1696, 0.8666, 0.9609], ["O", 0.4808, 0.8089, 0.9044], ["O", 0.6229, 0.8289, 0.7449], ["Ti", 0.5593, 0.8178, 0.8314], ["N", 0.9418, 0.3769, 0.7767], ["Nb", 0.9685, 0.8119, 0.7183], ["O", 0.242, 0.4412, 0.7763], ["O", 0.9577, 0.5938, 0.9038], ["O", 0.8999, 0.4563, 0.8586], ["O", 0.1244, 0.9428, 0.6974], ["O", 0.5225, 0.0121, 0.9593], ["Ti", 0.7708, 0.9626, 0.7256], ["Ti", 0.0603, 0.2555, 0.8385], ["O", 0.4345, 0.4708, 0.9017], ["O", 0.0143, 0.2879, 0.8733], ["Ti", 0.2882, 0.3107, 0.7862], ["Ti", 0.8718, 0.8857, 0.9401], ["O", 0.5218, 0.2318, 0.9079], ["Nb", 0.5059, 0.0436, 0.8093], ["O", 0.3615, 0.143, 0.9609], ["O", 0.1628, 0.6325, 0.6779], ["O", 0.2234, 0.184, 0.9222], ["N", 0.006, 0.0073, 0.6438], ["O", 0.8553, 0.6801, 0.6395], ["O", 0.3832, 0.9107, 0.6882], ["Nb", 0.8367, 0.5313, 0.9402], ["O", 0.1687, 0.3958, 0.6391], ["Ti", 0.4562, 0.071, 0.6666], ["O", 0.8928, 0.7332, 0.857], ["Ti", 0.7581, 0.7049, 0.6686], ["O", 0.8179, 0.1714, 0.9635], ["N", 0.6685, 0.2377, 0.799], ["O", 0.3389, 0.1066, 0.6417], ["O", 0.4711, 0.7095, 0.8], ["N", 0.633, 0.9753, 0.8013], ["O", 0.4781, 0.3752, 0.7877], ["Nb", 0.1126, 0.4975, 0.7906], ["O", 0.971, 0.1404, 0.6983], ["O", 0.1466, 0.7467, 0.7246], ["O", 0.4184, 0.4309, 0.9621], ["O", 0.0074, 0.8866, 0.9152], ["O", 0.208, 0.1098, 0.7982], ["Ti", 0.5134, 0.3687, 0.8872], ["O", 0.4434, 0.1734, 0.8265], ["Ti", 0.0266, 0.4626, 0.8845], ["Ti", 0.3155, 0.5089, 0.6604], ["O", 0.6898, 0.8502, 0.9589], ["O", 0.9713, 0.5124, 0.638], ["O", 0.2454, 0.3065, 0.8256], ["O", 0.9334, 0.1612, 0.8097], ["O", 0.3348, 0.7261, 0.7476], ["Ti", 0.2274, 0.8076, 0.7601], ["N", 0.6725, 0.3517, 0.9586], ["O", 0.0106, 0.9989, 0.9631], ["O", 0.2143, 0.9378, 0.8487], ["O", 0.3823, 0.6806, 0.6388], ["N", 0.118, 0.3138, 0.9578], ["Ti", 0.2961, 0.866, 0.8708], ["O", 0.9693, 0.5193, 0.9625], ["O", 0.6381, 0.3483, 0.6397], ["N", 0.6906, 0.8265, 0.6461], ["O", 0.0544, 0.0669, 0.8488], ["O", 0.3454, 0.2344, 0.8696], ["N", 0.4394, 0.451, 0.6436], ["Nb", 0.9282, 0.6816, 0.7876], ["Ti", 0.5351, 0.3763, 0.6651], ["Ti", 0.5406, 0.8426, 0.6649], ["O", 0.9218, 0.9456, 0.7458], ["Nb", 0.6025, 0.355, 0.8129], ["O", 0.2912, 0.949, 0.9059], ["Ti", 0.8299, 0.5601, 0.874], ["Nb", 0.855, 0.0324, 0.6656], ["O", 0.4622, 0.659, 0.8557], ["Ti", 0.2519, 0.1243, 0.8409], ["Nb", 0.3602, 0.631, 0.8891]]}, "definitions": "The barrier for holes is the channel's valence edge less the insulator's, and that for electrons is the insulator's conduction edge less the channel's. By our own rule, the glass's valence edge passes over one filled level for every 20 anions, which in oxides usually puts it 0.2 to 0.7 eV under the highest, and with nitrogen can put it further. Its conduction edge passes over up to as many empty levels that are spread over fewer than ten atoms.", "run_times": ["r²SCAN and HSE06 on the channel's crystal (4 atoms): 11 s on 16 vCPUs (Intel Xeon).", "melt, quench and vibrations of the glass with PET-MAD, 6 runs (109 atoms): 2,332 to 2,613 s each on 4 vCPUs (AMD EPYC).", "r²SCAN relaxation of the glass in the DFT code, 6 runs (109 atoms): 186 to 731 s each on 16 vCPUs (AMD EPYC, Intel Xeon).", "levels of the glass in the DFT code, once with HSE06 and twice with dielectric-dependent PBE0, 6 runs (109 atoms): 435 to 658 s each on 16 vCPUs (Intel Xeon).", "melt and quench of the insulator on the channel with PET-MAD, 10 runs (286 atoms): 554 to 1,786 s each on 16 vCPUs (AMD EPYC, Intel Xeon).", "r²SCAN relaxation of the stack in the DFT code, 10 runs (376 atoms): 370 to 1,316 s each on 16 vCPUs (AMD EPYC, Intel Xeon)."]}